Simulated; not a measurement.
{"formula": "BaCu", "space_group": "P6_3/mmc", "property": "optical response and colour of a metal", "method": {"name": "r²SCAN+rVV10", "program": "dft", "known_error": "In our tests on 21 metals, its reflectance near 633 nm missed the measured one by 4 percentage points in the median, but by 19 to 28 in copper, TiN and AuAl₂, and in an earlier test by 38 in VN."}, "notes": ["The spectrum is that of independent particles, without local fields or spin–orbit coupling. The free electrons' damping isn't calculated, but taken as 0.1 eV. The transitions between bands are smeared by 0.1 eV, and their lifetimes, which would smooth peaks and dips, are left out.", "A reflectance is a flat surface's at normal incidence, and the colour is that of its mirror reflection in daylight. They and ε are means over polarisations. The film is free-standing and has that mean ε, and the sunlight is AM1.5G. The sphere is far smaller than the wavelength, and a value for a range is a mean over photon energy. The dip is the lowest clear local minimum from 390 to 750 nm, and its place is only rough.", "r²SCAN+rVV10 puts the filled d bands of Cu too high, so any transitions from them begin too low, in a true metal by some tenths of an eV. Local fields would change ε most for light polarised perpendicular to its layers.", "The lowest plasmon is taken as the first energy at which ε₁ rises through zero with an ε₂ under 2, or under 5 if that zero is sharp. The strongest peak of energy loss can lie far higher."], "caution": "The crystal's structure or ground state is in some doubt; see the notes after the results.", "values": {"unscreened_plasma_energy_of_free_electrons_eV": 2.88, "least_unscreened_plasma_energy_over_polarisations_eV": 2.7, "polarisation_of_plasmon_and_onset": "none, as they are those of the mean ε", "lowest_plasmon_eV": 6.85, "interband_onset_eV": null, "reflectance_percent": {"450 nm": 40, "550 nm": 54, "633 nm": 68, "650 nm": 67}, "permittivity_at_633_nm": {"ε1": -9.8, "ε2": 9.1}, "dip_in_reflectance": {"wavelength_nm": 440, "reflectance_percent": 37}, "interband_ε2": {"0.5 eV": 55, "0.75 eV": 32, "1 eV": 22, "1.25 eV": 18, "1.5 eV": 20, "2 eV": 7.8, "3 eV": 5.9, "5 eV": 1.9}, "plasmonic_quality_−ε1/ε2_at_633_nm": 1.1, "colour_CIELAB": {"L*": 80, "a*": 4, "b*": 16, "C*": 16}, "sunlight_absorbed_by_an_opaque_piece_percent": 41, "daylight_through_a_10_nm_film_percent": 50, "width_of_hyperbolic_range_eV": 0.0, "absorption_of_a_small_sphere_in_water_um2_per_um3": {"400 to 700 nm": 36, "700 to 1350 nm": 7.4}, "mean_interband_ε2_from_800_to_2500_nm": 27}, "structure": {"cell": {"a": 4.425, "c": 16.42}, "sites": [["Ba", "4f", "1/3", "2/3", 0.6247], ["Cu", "2b", 0, 0, 0.25], ["Cu", "2c", "1/3", "2/3", 0.25]], "relaxed_in": "r²SCAN+rVV10", "starting_structure": "a calculated one from the Materials Project"}, "ground_state": {"method": "r²SCAN+rVV10", "program": "dft", "energy_above_hull_meV_per_atom": 0, "magnetic_order": "none"}, "notes_on_the_results": {"notes": ["The free electrons' plasma energy is 2.88 eV (3.0 across c and 2.7 along c). With the transitions between bands, the lowest plasmon lies at 6.85 eV, where the mean ε₁ rises through zero and ε₂, with the free electrons' part, is 1.3. By axis, the lowest plasmons are: 6.01 eV across c and 5.07 eV (a zero at 1.19 eV is too damped) along c.", "The mean ε₂ of the transitions between bands is already over 1 at 0.3 eV, the lowest energy that is looked at, so no onset is given. A clear window, in which it stays under 1 just above the plasmon, is looked for only where the plasmon lies under 5 eV.", "At 633 nm, by axis, ε is −12 + 9.9i across c and −6.0 + 7.5i along c. Depending on the polarisation, it reflects 72% across c and 60% along c, a contrast of 12 points.", "Between 0.5 and 5 eV, a small sphere of it in water absorbs with its most prominent peak at 4.38 eV, where its cross-section for each volume is 137 μm² per μm³ and ε is −2.5 + 2.2i for the polarisation that absorbs most. The sphere's plasmon needs ε₁ near −3.5 and a small ε₂.", "From 2.80 eV to 4.20 eV, ε₁ is negative for one polarisation and positive for another, and that is the widest of several such stretches. But to count as hyperbolic it has to be larger in size than ε₂ in both, and no such range is 0.05 eV wide. Within that stretch it comes nearest at 3.84 eV, where ε is −2.8 + 4.2i across c and 1.9 + 5.0i along c.", "The remaining notes are on the crystal's structure and ground state.", "Learned potentials relaxed some other structures of this formula and put them higher, and DFT didn't calculate them, so one may still be lower."]}, "run_times": {"this_property": ["r²SCAN+rVV10 single point with independent-particle optics (8 atoms, 300 k-points, 94 empty bands): 11 min on 4 vCPUs (AMD EPYC)."]}}